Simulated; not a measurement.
{"series": "A metal's adatom takes a ligand from the terrace and desorbs (the metal and its face: Ru on Ru(0001); the element that it takes: F; the atoms of that element that it already has: 0; the atoms of that element on the cell's terrace: 9)", "what_changes": "its other ligands, which are O atoms", "about": "These values are gathered from the members' own records, and the series may have further members that aren't given here. A pair of members is compared in the methods that have both. The methods disagree on it if two put it in opposite orders, each by more than any stated margin, and it's otherwise too close to tell if one is within that margin. Signs are counted likewise. A percentage is null where the mean size is within the margin. Agreement between methods doesn't show that they're right.", "quantities": [{"quantity": "the barrier to the ligand's uptake, from the lowest earlier minimum, in eV", "methods_and_checks": ["Plane-wave PAW DFT on slabs in the DFT code, with no zero-point terms. A learned potential proposed the structures, r²SCAN+rVV10 converged them, and any other method is a single point on those. This sort of step hasn't been checked against measurements. In a related check of 14 measured bonds of H, O, Cl and I atoms to metals, r²SCAN+rVV10 overbound by a mean 12% (28% in the four with a halogen), where RPBE erred by 5%. RPBE has no dispersion term, so can put a state that dispersion binds, as it does a large adsorbed molecule, far too high. The methods' agreement is therefore also counted without it. Each member's path starts from just one arrangement. So a difference of several tenths of an eV, or as much as a barrier itself, may only reflect the side from which the ligand comes, or a missed path."], "members": [{"member": "1", "note": "Its own record lists a doubt. It counts from a form of the surface 0.21 eV below the prepared one. The barrier counts from before a move of 4.4 Å to the path's start, whose own saddle wasn't located.", "r²SCAN+rVV10": 0.02, "rev-vdW-DF2": 0.03, "RPBE": 0.0}, {"member": "2", "note": "Its own record lists a doubt. It counts from a form of the surface 0.12 eV below the prepared one. The barrier counts from before a move of 1.3 Å to the path's start, whose own saddle wasn't located. Its path ends 0.38 eV above the lowest adsorbed product found. The record shows the path only as far as its first product. ", "r²SCAN+rVV10": 0.26, "rev-vdW-DF2": 0.54, "RPBE": 0.92}, {"member": "3", "note": "Its own record lists a doubt. Its path ends 0.17 eV above the lowest adsorbed product found. DFT also followed a path whose top lies 0.42 eV lower. It was passed over for a side reaction or for its product, so there may be an easier way.", "r²SCAN+rVV10": 1.1, "rev-vdW-DF2": 0.98, "RPBE": 0.96}], "agreement": {"margin": 0.03, "all methods but RPBE": {"on_each_member's_sign": {"agree": 2, "disagree": 0, "too_close_to_tell": 1}, "on_each_pair's_order": {"agree": 3, "disagree": 0}}, "all methods": {"on_each_member's_sign": {"agree": 2, "disagree": 0, "too_close_to_tell": 1}, "on_each_pair's_order": {"agree": 3, "disagree": 0}}, "rev-vdW-DF2 against r²SCAN+rVV10": {"on_each_member's_sign": {"agree": 2, "disagree": 0, "too_close_to_tell": 1}, "on_each_pair's_order": {"agree": 3, "disagree": 0}, "mean_difference": 0.0567, "mean_absolute_difference_as_percent_of_the_mean_size": 29.7, "mean_absolute_difference_in_changes_between_members_as_percent_of_their_mean_size": 37.0}, "RPBE against r²SCAN+rVV10": {"on_each_member's_sign": {"agree": 2, "disagree": 0, "too_close_to_tell": 1}, "on_each_pair's_order": {"agree": 3, "disagree": 0}, "mean_difference": 0.167, "mean_absolute_difference_as_percent_of_the_mean_size": 59.4, "mean_absolute_difference_in_changes_between_members_as_percent_of_their_mean_size": 74.1}}}, {"quantity": "the reaction energy of the ligand's uptake, to the lowest adsorbed product found, in eV", "methods_and_checks": ["Plane-wave PAW DFT on slabs in the DFT code, with no zero-point terms. A learned potential proposed the structures, r²SCAN+rVV10 converged them, and any other method is a single point on those. This sort of step hasn't been checked against measurements. In a related check of 14 measured bonds of H, O, Cl and I atoms to metals, r²SCAN+rVV10 overbound by a mean 12% (28% in the four with a halogen), where RPBE erred by 5%. RPBE has no dispersion term, so can put a state that dispersion binds, as it does a large adsorbed molecule, far too high. The methods' agreement is therefore also counted without it."], "members": [{"member": "1", "note": "Its own record lists a doubt. It counts from a form of the surface 0.21 eV below the prepared one.", "r²SCAN+rVV10": -1.08, "rev-vdW-DF2": -1.14, "RPBE": -1.32}, {"member": "2", "note": "Its own record lists a doubt. It counts from a form of the surface 0.12 eV below the prepared one.", "r²SCAN+rVV10": -0.48, "rev-vdW-DF2": -0.34, "RPBE": -0.24}, {"member": "3", "note": "Its own record lists a doubt.", "r²SCAN+rVV10": 0.19, "rev-vdW-DF2": 0.15, "RPBE": -0.12}], "agreement": {"margin": 0.03, "all methods but RPBE": {"on_each_member's_sign": {"agree": 3, "disagree": 0}, "on_each_pair's_order": {"agree": 3, "disagree": 0}}, "all methods": {"on_each_member's_sign": {"agree": 2, "disagree": 1}, "on_each_pair's_order": {"agree": 3, "disagree": 0}}, "rev-vdW-DF2 against r²SCAN+rVV10": {"on_each_member's_sign": {"agree": 3, "disagree": 0}, "on_each_pair's_order": {"agree": 3, "disagree": 0}, "mean_difference": 0.0133, "mean_absolute_difference_as_percent_of_the_mean_size": 13.7, "mean_absolute_difference_in_changes_between_members_as_percent_of_their_mean_size": 15.7}, "RPBE against r²SCAN+rVV10": {"on_each_member's_sign": {"agree": 2, "disagree": 1}, "on_each_pair's_order": {"agree": 3, "disagree": 0}, "mean_difference": -0.103, "mean_absolute_difference_as_percent_of_the_mean_size": 45.1, "mean_absolute_difference_in_changes_between_members_as_percent_of_their_mean_size": 43.3}}}, {"quantity": "the desorption energy of the lowest adsorbed product found, in eV", "methods_and_checks": ["Plane-wave PAW DFT on slabs in the DFT code, with no zero-point terms. A learned potential proposed the structures, r²SCAN+rVV10 converged them, and any other method is a single point on those. This sort of step hasn't been checked against measurements. In a related check of 14 measured bonds of H, O, Cl and I atoms to metals, r²SCAN+rVV10 overbound by a mean 12% (28% in the four with a halogen), where RPBE erred by 5%. RPBE has no dispersion term, so can put a state that dispersion binds, as it does a large adsorbed molecule, far too high. The methods' agreement is therefore also counted without it."], "members": [{"member": "1", "note": "Its own record lists a doubt.", "r²SCAN+rVV10": 4.57, "rev-vdW-DF2": 4.52, "RPBE": 3.2}, {"member": "2", "note": "Its own record lists a doubt.", "r²SCAN+rVV10": 3.89, "rev-vdW-DF2": 3.36, "RPBE": 1.77}, {"member": "3", "note": "Its own record lists a doubt.", "r²SCAN+rVV10": 4.48, "rev-vdW-DF2": 3.89, "RPBE": 2.09}], "agreement": {"margin": 0.03, "all methods but RPBE": {"on_each_member's_sign": {"agree": 3, "disagree": 0}, "on_each_pair's_order": {"agree": 3, "disagree": 0}}, "all methods": {"on_each_member's_sign": {"agree": 3, "disagree": 0}, "on_each_pair's_order": {"agree": 3, "disagree": 0}}, "rev-vdW-DF2 against r²SCAN+rVV10": {"on_each_member's_sign": {"agree": 3, "disagree": 0}, "on_each_pair's_order": {"agree": 3, "disagree": 0}, "mean_difference": -0.39, "mean_absolute_difference_as_percent_of_the_mean_size": 9.0, "mean_absolute_difference_in_changes_between_members_as_percent_of_their_mean_size": 79.4}, "RPBE against r²SCAN+rVV10": {"on_each_member's_sign": {"agree": 3, "disagree": 0}, "on_each_pair's_order": {"agree": 3, "disagree": 0}, "mean_difference": -1.96, "mean_absolute_difference_as_percent_of_the_mean_size": 45.4, "mean_absolute_difference_in_changes_between_members_as_percent_of_their_mean_size": 150.0}}}, {"quantity": "the reaction energy, to the product in the gas, in eV", "methods_and_checks": ["Plane-wave PAW DFT on slabs in the DFT code, with no zero-point terms. A learned potential proposed the structures, r²SCAN+rVV10 converged them, and any other method is a single point on those. This sort of step hasn't been checked against measurements. In a related check of 14 measured bonds of H, O, Cl and I atoms to metals, r²SCAN+rVV10 overbound by a mean 12% (28% in the four with a halogen), where RPBE erred by 5%. RPBE has no dispersion term, so can put a state that dispersion binds, as it does a large adsorbed molecule, far too high. The methods' agreement is therefore also counted without it."], "members": [{"member": "1", "note": "Its own record lists a doubt. It counts from a form of the surface 0.21 eV below the prepared one.", "r²SCAN+rVV10": 3.48, "rev-vdW-DF2": 3.39, "RPBE": 1.88}, {"member": "2", "note": "Its own record lists a doubt. It counts from a form of the surface 0.12 eV below the prepared one.", "r²SCAN+rVV10": 3.41, "rev-vdW-DF2": 3.03, "RPBE": 1.53}, {"member": "3", "note": "Its own record lists a doubt.", "r²SCAN+rVV10": 4.67, "rev-vdW-DF2": 4.04, "RPBE": 1.98}], "agreement": {"margin": 0.03, "all methods but RPBE": {"on_each_member's_sign": {"agree": 3, "disagree": 0}, "on_each_pair's_order": {"agree": 3, "disagree": 0}}, "all methods": {"on_each_member's_sign": {"agree": 3, "disagree": 0}, "on_each_pair's_order": {"agree": 3, "disagree": 0}}, "rev-vdW-DF2 against r²SCAN+rVV10": {"on_each_member's_sign": {"agree": 3, "disagree": 0}, "on_each_pair's_order": {"agree": 3, "disagree": 0}, "mean_difference": -0.367, "mean_absolute_difference_as_percent_of_the_mean_size": 9.5, "mean_absolute_difference_in_changes_between_members_as_percent_of_their_mean_size": 42.9}, "RPBE against r²SCAN+rVV10": {"on_each_member's_sign": {"agree": 3, "disagree": 0}, "on_each_pair's_order": {"agree": 3, "disagree": 0}, "mean_difference": -2.06, "mean_absolute_difference_as_percent_of_the_mean_size": 53.4, "mean_absolute_difference_in_changes_between_members_as_percent_of_their_mean_size": 86.5}}}]}